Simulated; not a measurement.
{"formula": "Ac3MnRe2N8", "space_group": "P-3m1", "property": "electric field gradients and quadrupole couplings", "method": {"name": "r²SCAN", "program": "dft", "known_error": "In our tests on 74 crystals, none a known magnet or with a U, 83 quadrupole couplings lay typically 10% from the measured ones, but small ones can be far off, and in four salts with nearly degenerate d orbitals Fe's Mössbauer splittings were mostly 1.6 to 3 times too large."}, "notes": ["The gradients are for atoms at rest. Vzz is the tensor's principal value of largest size. A coupling is the size of eQVzz/h, for the isotope's tabulated quadrupole moment Q (Stone, IAEA, INDC(NDS)-0833, 2021). A site's number counts its element's sites in the structure's order. The gradients are calculated with harder PAW data than usual, which can change the gradients at elements other than Re by about a tenth.", "Spin–orbit coupling is left out, which can move the gradients at and beside Re. In our tests it moved some heavy elements' by next to nothing, and Bi's in Bi₂Se₃ by over half.", "The gradients are those of the magnetic state, whose order, uneven filling of the orbitals or slight distortion can give a site a gradient or an asymmetry that the structure's symmetry forbids. Where it makes a site's atoms differ, the largest is given. An NQR line leaves out the hyperfine field of that order, which would split it.", "The remaining notes are on the crystal's structure and ground state.", "r²SCAN can give a metal moments that are too large, or that the real one lacks, and can choose the wrong order."], "caution": "The crystal's structure or ground state is in some doubt; see the notes after the results.", "structure": {"cell": {"a": 5.754, "c": 7.524}, "sites": [["Mn", "1a", 0, 0, 0], ["Ac", "1b", 0, 0, 0.5], ["Ac", "2d", "1/3", "2/3", 0.15], ["Re", "2d", "1/3", "2/3", 0.7088], ["N", "2d", "1/3", "2/3", 0.4697], ["N", "6i", 0.1658, 0.8342, 0.8079]], "relaxed_in": "r²SCAN", "starting_structure": "a calculated one from the Alexandria database"}, "values": {"sites": {"Mn": {"Vzz_1e21_V_per_m2": -1.62, "asymmetry": 0.0, "isotope": "55Mn", "quadrupole_coupling_size_MHz": 12.9, "highest_NQR_line_MHz": 3.87}, "Ac1": {"Vzz_1e21_V_per_m2": -47.6, "asymmetry": 0.0}, "Ac2": {"Vzz_1e21_V_per_m2": -16.2, "asymmetry": 0.0}, "Re": {"Vzz_1e21_V_per_m2": -20.1, "asymmetry": 0.0, "Vzz_axis": "along c (towards a neighbouring N)", "isotope": "187Re", "quadrupole_coupling_size_MHz": 945, "highest_NQR_line_MHz": 283}, "N1": {"Vzz_1e21_V_per_m2": -2.5, "asymmetry": 0.0, "isotope": "14N", "quadrupole_coupling_size_MHz": 1.24, "highest_NQR_line_MHz": 0.928}, "N2": {"Vzz_1e21_V_per_m2": -1.02, "asymmetry": 0.05, "isotope": "14N", "quadrupole_coupling_size_MHz": 0.506, "highest_NQR_line_MHz": 0.386}}}, "ground_state": {"method": "r²SCAN", "program": "dft", "energy_above_hull_meV_per_atom": 1, "magnetic_order": "ferromagnetic"}, "notes_on_the_results": {"notes": ["By Löwdin's projections, Re's d orbitals hold 5.11 electrons, and dxy + dx²−y² − (dxz + dyz)/2 − dz² is +0.02, with z along the axis of Vzz. These counts move charge from anions to cations, so they compare only between sites with like neighbours, and to about 0.03 electron. A positive imbalance makes Vzz more positive, but uneven p orbitals, which aren't counted, often outweigh it.", "At Mn, Ac1, Ac2, N1 and N2, a coarser mesh of k-points may change the gradient by up to a quarter, or by 0.04 × 10²¹ V/m² where it is small.", "The remaining notes are on the crystal's structure and ground state.", "The Mn ions lie on a symmetry axis and, by a rough count from the net moment, may have their d level partly filled. Uniform strains that split it led to no clearly lower state, but no run started from a Jahn–Teller distortion that alternates from ion to ion. So r²SCAN could have missed a gap that needs such a distortion, or an order of the orbitals or charges.", "The ground state's Fermi level lies about 0.5 eV above a gap of about 0.7 eV, with 1 electron between them for every 14 atoms."]}, "run_times": {"this_property": ["r²SCAN single point with electric field gradients, 2 runs (14 atoms, spin-polarised, 800 eV cutoff): 89 s (525 k-points) and 2.3 min (972 k-points) on 16 vCPUs (Intel Xeon).", "r²SCAN single point (14 atoms, 525 k-points, spin-polarised): 50 s on 16 vCPUs (Intel Xeon).", "Together these used 73 vCPU-minutes."]}}